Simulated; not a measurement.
{"formula": "BaPt3Au2", "space_group": "P6/mmm", "property": "plasma frequency and Fermi velocity", "method": {"name": "r²SCAN", "program": "The DFT code and BoltzTraP2 26.3.1", "known_error": "In our tests on 28 metals, its plasma frequencies missed the measured ones by 13% in the median and were mostly too high, most of all in the magnets Fe and FeSn, at 1.7 and 2.6 times the measured."}, "notes": ["BoltzTraP2 interpolated the bands from 2268 irreducible k-points. The sums over the Fermi surface are at 300 K, without spin–orbit coupling. The plasma frequency is Drude's, unscreened. All electrons are taken to have one mean free path λ, which isn't calculated. Correlations that make electrons heavier are left out."], "structure": {"cell": {"a": 5.613, "c": 4.466}, "sites": [["Ba", "1a", 0, 0, 0], ["Pt", "3g", 0.5, 0, 0.5], ["Au", "2c", "1/3", "2/3", 0]], "relaxed_in": "r²SCAN", "starting_structure": "a calculated one from the Open Quantum Materials Database"}, "values": {"plasma_frequency_eV": 3.89, "rms_fermi_velocity_1e5_m_per_s": 4.39, "resistivity_times_mean_free_path_1e-16_ohm_m2": 17.6, "lowest_plasma_frequency_eV": 3.51, "highest_plasma_frequency_eV": 4.56, "resistivity_times_mean_free_path_along_best_axis_1e-16_ohm_m2": 13.8, "resistivity_times_mean_free_path_along_worst_axis_1e-16_ohm_m2": 20.4}, "ground_state": {"method": "r²SCAN", "program": "dft", "energy_above_hull_meV_per_atom": 3, "magnetic_order": "none"}, "notes_on_the_results": {"notes": ["The plasma frequency is 3.51 eV in the ab plane and 4.56 along c, with a root mean square of 3.89. On their own k-mesh, these sums have 0.61 states per eV and atom at the Fermi level.", "The resistivity times λ is 20.4 × 10⁻¹⁶ Ω m² in the ab plane and 13.8 along c, with a harmonic mean of 17.6."]}, "run_times": {"this_property": ["r²SCAN single point with band energies, 2 runs (6 atoms, 441 k-points): 15 s (bands at 152 k-points) and 19 s (bands at 72 k-points) on 4 vCPUs (AMD EPYC).", "r²SCAN single point with band energies, 8 runs (6 atoms, 441 k-points): from 11 s (bands at 363 k-points) to 21 s (bands at 1,134 k-points) on 16 vCPUs (AMD EPYC), summing to 1.9 min.", "BoltzTraP2, band interpolation and Boltzmann transport, 5 runs (6 atoms): from 7 s (4 bands, 72 irreducible k-points) to 49 s (5 bands, 2,268 irreducible k-points) on 4 vCPUs (Intel Xeon), summing to 83 s.", "Together these used 37 vCPU-minutes."]}}